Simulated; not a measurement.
{"formula": "Nb4AuC2O", "space_group": "P-6m2", "property": "electric field gradients and quadrupole couplings", "method": {"name": "r²SCAN", "program": "dft", "known_error": "These runs use's own PAW data, which differ from the ground state's."}, "notes": ["The gradients are for atoms at rest. Vzz is the tensor's principal value of largest size. A coupling is the size of eQVzz/h, for the isotope's tabulated quadrupole moment Q (Stone, IAEA, INDC(NDS)-0833, 2021). A site's number counts its element's sites in the structure's order.", "Spin–orbit coupling is left out, which can move the gradients at and beside Au. In our tests it moved some heavy elements' by next to nothing, and Bi's in Bi₂Se₃ by over half.", "At Nb1, Nb2, C and O, a coarser mesh of k-points may change the gradient by up to a quarter, or by 0.04 × 10²¹ V/m² where it is small."], "values": {"sites": {"Nb1": {"Vzz_1e21_V_per_m2": 2.43, "asymmetry": 0.0, "isotope": "93Nb", "quadrupole_coupling_size_MHz": 18.8, "highest_NQR_line_MHz": 3.14}, "Nb2": {"Vzz_1e21_V_per_m2": 2.96, "asymmetry": 0.0, "isotope": "93Nb", "quadrupole_coupling_size_MHz": 22.9, "highest_NQR_line_MHz": 3.81}, "Au": {"Vzz_1e21_V_per_m2": -33.8, "asymmetry": 0.0, "Vzz_axis": "along c", "isotope": "197Au", "quadrupole_coupling_size_MHz": 448, "highest_NQR_line_MHz": 224}, "C": {"Vzz_1e21_V_per_m2": 0.23, "asymmetry": 0.0}, "O": {"Vzz_1e21_V_per_m2": 1.2, "asymmetry": 0.0, "isotope": "17O", "quadrupole_coupling_size_MHz": 0.746, "highest_NQR_line_MHz": 0.224}}}, "structure": {"cell": {"a": 3.173, "c": 12.153}, "sites": [["Nb", "2g", 0, 0, 0.3747], ["Nb", "2h", "1/3", "2/3", 0.1861], ["Au", "1a", 0, 0, 0], ["C", "2i", "2/3", "1/3", 0.2788], ["O", "1d", "1/3", "2/3", 0.5]], "relaxed_in": "r²SCAN", "starting_structure": "a calculated one from the Open Quantum Materials Database"}, "ground_state": {"method": "r²SCAN", "program": "dft", "energy_above_hull_meV_per_atom": 87, "magnetic_order": "none"}, "notes_on_the_results": {"notes": ["By Löwdin's projections in the DFT code, Au's d orbitals hold 9.57 electrons, and dxy + dx²−y² − (dxz + dyz)/2 − dz² is +0.10, with z along the axis of Vzz. These counts move charge from anions to cations, so they compare only between sites with like neighbours, and to about 0.03 electron. A positive imbalance makes Vzz more positive, but uneven p orbitals, which aren't counted, often outweigh it.", "The gradient at Au is less sure than the known error says. Those of linear gold(I) were 11 to 38% too small, and those of square-planar gold(III) up to 1.9 mm/s off, most of all where the measured one is near zero."]}, "run_times": {"this_property": ["r²SCAN single point with electric field gradients (8 atoms, 4,732 k-points): 95 s on 4 vCPUs (Intel Xeon).", "r²SCAN single point with electric field gradients on a coarser k-mesh as a check (8 atoms, 2,400 k-points): 37 s on 4 vCPUs (Intel Xeon).", "r²SCAN single point (8 atoms, 1,024 k-points): 19 s on 4 vCPUs (AMD EPYC).", "Together these used 10 vCPU-minutes."]}}